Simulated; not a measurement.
{"formula": "ZnFe2O4", "space_group": "Fd-3m", "property": "the electronic and static permittivities, Born charges and optical vibrations at Γ", "method": {"name": "the dielectric response, starting from the crystal as relaxed in r²SCAN+D4", "program": "our DFT code", "run_in": "PBEsol+U", "as_run": ["Perturbation theory here doesn't take r²SCAN+D4 with spin, so the crystal was relaxed again in PBEsol+U, with a U of 3.5 eV on Fe. Its cell is then 1.2% smaller, and its gap on the k-mesh is 1.60 eV."], "in_general": "Perturbation theory gives the electronic permittivity and Born charges, without dispersion corrections. Where it can't take the ground state's functional, the crystal is relaxed in another. Harmonic vibrations give the ions' part. Against measurements, r²SCAN's electronic permittivity was typically 5% off (HSE06's 2%), at worst 31% high or 66% low, and the top frequency 3%. Across 120 crystals, r²SCAN's static permittivity was typically 4% off below 20, and 21% above. Our DFT code gives the electrons' response and force constants. A repeat uses VASP. Our own scripts take slopes where VASP gives only forces or Berry phases, impose symmetry and sum rules, find the modes, and apply Gonze and Lee's formulas.", "caveats": ["In our tests on other crystals, without a U, PBEsol's electronic permittivity was typically 10% above measurement, and more at narrow gaps."]}, "notes": ["Our DFT code calculated the response to a field and the vibrations at Γ by perturbation theory in PBEsol+U, for the relaxed crystal, in its magnetic order and averaged over that order's domains."], "values": {"electronic_permittivity": 6.46, "static_permittivity": 18.7, "refractive_index": 2.542, "birefringence": 0, "lowest_optical_vibration_at_Γ_in_cm⁻¹": 111, "highest_vibration_at_Γ_without_the_longitudinal_shift_in_cm⁻¹": 633, "highest_vibration_at_Γ_with_the_longitudinal_shift_in_cm⁻¹": 633}, "structure": {"origin_choice": 2, "cell": {"a": 8.468}, "sites": [["Zn", "8a", 0.125, 0.125, 0.125], ["Fe", "16d", 0.5, 0.5, 0.5], ["O", "32e", 0.26, 0.26, 0.26]], "relaxed_in": "r²SCAN+D4", "starting_structure": "a measured one from the Crystallography Open Database"}, "notes_on_the_results": {"notes": ["Perturbation theory here doesn't take r²SCAN+D4 with spin, so the crystal was relaxed again in PBEsol+U, with a U of 3.5 eV on Fe. Its cell is then 1.2% smaller, and its gap on the k-mesh is 1.60 eV. In our tests on other crystals, without a U, PBEsol's electronic permittivity was typically 10% above measurement, and more at narrow gaps.", "Electronic permittivity ε∞, with the ions held: 6.46. Well below the gap and above the vibrations, the mean gives a refractive index of 2.542.", "Born charges in e, as means over directions: Zn +2.45, Fe +3.60 (principal values +2.95, +2.95 and +4.91), O −2.41.", "Static permittivity, with the ions free and the cell held: 18.7. Of the 12.2 that the ions add to the mean, 6.05 comes from the vibration at 337 cm⁻¹ (kinetic energy 53% O and 44% Fe) and 5.59 from that at 307 cm⁻¹ (55% Fe, 26% O and 19% Zn). The lowest vibration that adds 0.1 or more is at 156 cm⁻¹ (50% Zn, 39% Fe and 11% O), and adds 0.11. The polar vibrations' mean frequency, weighted by what each adds and taken over inverse squares, is 321 cm⁻¹.", "Optical vibrations at Γ, without the longitudinal shift, in cm⁻¹: 111 (×3), 156* (×3), 170 (×3), 200 (×2), 307* (×3), 310 (×3), 337* (×3), 341 (×2), 350 (×3), 389, 425 (×3), 462 (×2), 502* (×3), 547 (×3), 615, 633. Those marked * are infrared-active. The lowest one's kinetic energy is 93% Fe, and the highest one's 100% O. With the field that a long polar wave brings, the polar vibrations reach 586 cm⁻¹ at most, so the highest frequency is still the 633 of one that isn't polar."]}, "run_times": {"this_calculation": ["Our DFT code, PBEsol+U single point, 2 runs (28 atoms, spin-polarised): 38 s (36 k-points) and 77 s (150 k-points) on 4 vCPUs (AMD EPYC).", "Our DFT code, PBEsol+U relaxation (28 atoms, 36 k-points, spin-polarised, 5 steps): 36 s on 16 vCPUs (AMD EPYC).", "Our DFT code, PBEsol+U single point with band energies, 2 runs (28 atoms, 150 k-points, spin-polarised): 30 s (bands at 14 k-points) and 50 s (bands at 65 k-points) on 16 vCPUs (AMD EPYC).", "Our DFT code, PBEsol+U DFPT Γ-point phonons, permittivity and Born charges with their ground state (28 atoms, 64 k-points, 64-point k-mesh for the field's response in a reduced basis, spin-polarised): 26 min on 16 vCPUs (AMD EPYC).", "Together these used 7.5 vCPU-hours."]}}